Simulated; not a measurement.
{"material": "amorphous SiO₂/largely crystalline HfO₂ with an oxide layer of Li", "family": "dipole layers between amorphous silica and largely crystalline hafnia", "design": {"dopant": "Li", "codopant": null, "share": 50}, "added_cations_1e14_per_cm2": {"Li": 7.26}, "method": "Learned potentials made this structure. NEP89 quenched the two films, and PET-MAD relaxed them, and then, with every mass set to 25 u, melted the middle of the stack at 5000 K, held it at 3200 K for 4.5 ps, cooled it to 1400 K in 9 ps and then to 100 K, and relaxed it. r²SCAN at 500 eV (PAW, Γ point, dipole correction) then relaxed it for up to 12 steps, towards 0.12 eV/Å. Atoms tagged 0 stayed where the potentials put them, and those tagged 2 moved as one body. The undoped stacks' and crystalline oxides' values were calculated beforehand in the DFT code, with the same PAW files. A threshold shift is the vacuum step of a blank, which is the same stack with a layer of HfO₂, less this stack's.", "check_against_measurements": "This method missed its check: for six elements, differences between mean shifts were 0.32 V off, where 0.25 was allowed and predicting no change gives 0.44. That supports a large change's direction, and not its size. The other quantities are unchecked. No measured shift was compared for Li.", "limits": "There is no silicon channel, gate metal or fixed charge, and the layer was put at the interface by hand. The potentials have no explicit long-range electrostatics. PET-MAD's energies favour large dipoles more than r²SCAN's do, so it probably exaggerates differences between layers. The slab's free faces can set its gap. The melt's height is fixed by an assumed volume for each oxide, which the added thickness mostly repeats.", "note": "This is one small glass. Its step scatters from glass to glass by 0.6 to 1.2 V, depending on the layer, so only the mean of many is a prediction. A state's shares are as the DFT code divides it among the atoms, and another division would give other shares.", "zero_of_the_shifts": "The blank only adds HfO₂ to HfO₂, which should shift nothing, yet its vacuum step lies 0.26 ± 0.05 V from that of the stack with no layer, for an unknown cause. So the zero of these shifts is unsure by about that much, and those from the blank were mostly more negative than the measured ones.", "threshold_shift_of_all_cells_V": {"mean": -0.852, "standard_error": 0.079, "cells": 126, "mean_from_the_stack_with_no_layer": -0.586}, "r2SCAN": {"vacuum_step_hafnia_less_silica_eV": -0.71, "slab_gap_eV": 4.235, "highest_filled_state_shares": {"Si": 0.0, "O": 0.94, "Hf": 0.04, "Li": 0.02}, "lowest_empty_state_shares": {"Si": 0.0, "O": 0.4, "Hf": 0.59, "Li": 0.0}, "threshold_shift_V": -1.143, "largest_force_left_eV_per_angstrom": 0.114, "dopants": {"Li": {"effective_coordination_number": 3.17, "oxygen_bond_angstrom": 1.945, "share_of_its_oxygens_on_Si": 0.32, "share_of_its_oxygens_on_Hf": 0.82}}, "Si_O_Si_bridges": 45, "oxygens_on_one_Si": 6, "O_O_bonds": 0}, "structure_from_the_learned_potentials": {"cell_angstrom": [10.5, 10.5, 27.0], "elements": "Si Si Si O O O O O Si O O O O O O O O O Si O Si O O O Si O O O O O Si O Si O O Si Si O Si Si Si O O O Si O O O Si O O Si O Si Si O O O O O O O O Si O O O Si Si O Si Si Hf O O Hf Hf O Hf O O O O O O Hf O Hf O Hf Hf O O Hf Hf O O O O Hf O O Hf O O O O Hf Hf Hf O Hf O O O O O Hf O O O O O Hf O Hf Hf O Hf O O O Hf O Hf O O O O O Hf O O O Li Li Li O O Li Li O Li Li O Li", "tags": "101000110010010110110100101010110101100011110110011011010001100101011000122122212221121222221212122211121121112211112121112121221111222221211121111111111111", "positions_angstrom": [[4.253, 8.101, 12.304], [5.356, 6.507, 5.718], [5.551, 1.501, 9.055], [4.18, 5.397, 5.557], [1.628, 4.806, 5.485], [1.114, 8.47, 7.652], [4.881, 2.064, 10.434], [4.831, 3.799, 12.288], [8.049, 5.33, 5.93], [6.78, 2.412, 8.382], [7.213, 1.112, 11.774], [6.089, 2.103, 5.866], [2.906, 4.525, 7.781], [5.118, 1.209, 13.128], [0.042, 10.028, 5.853], [9.422, 0.898, 10.222], [4.722, 6.532, 12.152], [6.75, 5.894, 5.124], [2.951, 5.582, 8.999], [5.59, 8.964, 11.837], [1.043, 8.726, 6.06], [3.179, 8.474, 11.096], [2.514, 9.02, 5.5], [9.442, 9.755, 8.186], [0.141, 1.69, 9.428], [4.476, 9.098, 7.404], [3.637, 8.476, 13.714], [7.927, 3.803, 6.438], [1.52, 10.111, 12.419], [8.487, 1.21, 6.635], [9.477, 4.181, 10.598], [2.893, 2.021, 12.285], [0.017, 8.71, 8.81], [10.452, 5.033, 11.635], [3.513, 2.834, 5.844], [1.526, 1.236, 12.007], [8.478, 0.222, 11.344], [0.571, 7.324, 5.399], [4.574, 1.642, 6.217], [4.758, 7.742, 8.238], [4.471, 2.182, 12.026], [1.405, 1.328, 10.385], [6.036, 0.015, 9.468], [5.716, 7.972, 9.516], [0.358, 5.767, 5.838], [10.407, 3.259, 9.616], [0.777, 9.19, 10.136], [5.62, 6.753, 7.3], [9.351, 6.058, 8.364], [1.61, 5.88, 9.874], [8.751, 5.114, 9.506], [4.083, 9.208, 5.823], [4.03, 5.037, 10.092], [1.277, 5.892, 11.462], [9.804, 0.37, 7.057], [9.698, 7.396, 9.184], [4.896, 7.964, 5.099], [0.142, 5.61, 7.459], [4.504, 1.344, 7.822], [8.548, 3.452, 11.602], [2.51, 5.184, 12.264], [0.369, 1.413, 7.762], [4.37, 0.25, 5.399], [4.064, 5.129, 11.72], [9.456, 5.36, 5.103], [1.059, 7.407, 12.09], [3.315, 7.041, 8.404], [1.635, 8.8, 11.432], [6.29, 9.216, 10.371], [8.207, 6.273, 7.25], [3.06, 4.377, 6.158], [7.349, 2.369, 6.846], [6.56, 7.764, 15.667], [9.992, 5.255, 21.845], [6.495, 8.062, 21.9], [9.872, 7.75, 16.473], [1.245, 9.213, 21.47], [9.994, 0.005, 21.846], [8.242, 3.963, 21.474], [6.543, 0.796, 18.113], [1.244, 7.743, 20.079], [1.242, 5.219, 19.887], [2.992, 5.256, 21.841], [4.254, 0.811, 15.923], [10.189, 9.231, 17.78], [2.994, 1.38, 20.371], [8.334, 6.422, 16.164], [8.246, 9.212, 21.474], [6.49, 2.813, 21.901], [6.493, 1.376, 20.376], [1.243, 3.963, 21.469], [8.241, 2.492, 20.088], [1.638, 3.796, 16.346], [2.994, 6.629, 20.371], [8.318, 5.186, 17.817], [4.752, 10.469, 19.888], [8.032, 8.841, 16.666], [2.994, 8.066, 21.896], [4.749, 5.22, 19.889], [4.744, 3.963, 21.471], [7.014, 4.235, 16.664], [3.057, 6.126, 18.148], [1.255, 10.417, 17.798], [8.244, 7.742, 20.085], [7.879, 9.267, 10.791], [8.989, 10.434, 12.896], [8.243, 5.216, 19.891], [4.934, 5.299, 17.623], [7.062, 0.851, 13.81], [10.348, 0.292, 14.497], [4.746, 7.744, 20.083], [9.991, 1.377, 20.374], [2.829, 9.284, 17.622], [8.717, 0.771, 15.542], [5.012, 6.424, 16.045], [9.464, 4.379, 14.573], [8.243, 10.467, 19.891], [7.606, 4.699, 14.768], [6.493, 5.253, 21.848], [9.974, 1.223, 18.223], [1.178, 0.973, 15.976], [9.967, 4.089, 17.786], [1.242, 10.468, 19.887], [8.369, 0.07, 17.629], [9.997, 8.065, 21.897], [4.657, 10.383, 17.67], [4.747, 9.213, 21.472], [1.241, 2.492, 20.08], [1.153, 5.269, 17.673], [0.169, 8.905, 14.943], [4.352, 3.509, 17.092], [6.508, 9.438, 14.403], [6.495, 6.627, 20.375], [4.744, 2.494, 20.082], [9.993, 6.628, 20.373], [6.494, 0.003, 21.85], [2.995, 0.006, 21.84], [6.995, 6.524, 14.029], [2.992, 2.815, 21.895], [2.876, 1.359, 18.211], [3.017, 2.312, 16.462], [0.95, 6.485, 16.048], [9.994, 2.815, 21.898], [10.004, 6.575, 18.241], [0.648, 4.843, 14.99], [3.661, 7.71, 16.965], [6.942, 3.066, 12.066], [5.346, 8.782, 16.952], [6.573, 6.298, 18.336], [10.364, 2.582, 16.86], [1.836, 7.911, 14.462], [7.149, 2.84, 14.019], [4.484, 10.091, 14.407], [7.081, 8.067, 12.917], [0.455, 1.782, 13.083], [9.672, 3.301, 13.105]]}, "structure_after_r2SCAN": {"cell_angstrom": [10.5, 10.5, 27.0], "elements": "Si Si Si O O O O O Si O O O O O O O O O Si O Si O O O Si O O O O O Si O Si O O Si Si O Si Si Si O O O Si O O O Si O O Si O Si Si O O O O O O O O Si O O O Si Si O Si Si Hf O O Hf Hf O Hf O O O O O O Hf O Hf O Hf Hf O O Hf Hf O O O O Hf O O Hf O O O O Hf Hf Hf O Hf O O O O O Hf O O O O O Hf O Hf Hf O Hf O O O Hf O Hf O O O O O Hf O O O Li Li Li O O Li Li O Li Li O Li", "tags": "101000110010010110110100101010110101100011110110011011010001100101011000122122212221121222221212122211121121112211112121112121221111222221211121111111111111", "positions_angstrom": [[4.352, 8.155, 12.247], [5.356, 6.507, 5.718], [5.565, 1.511, 9.039], [4.18, 5.397, 5.557], [1.628, 4.806, 5.485], [1.114, 8.47, 7.652], [4.948, 2.136, 10.395], [4.898, 3.865, 12.271], [8.049, 5.33, 5.93], [6.78, 2.412, 8.382], [7.33, 1.173, 11.681], [6.089, 2.103, 5.866], [2.906, 4.525, 7.781], [5.308, 1.302, 13.062], [0.042, 10.028, 5.853], [9.541, 0.95, 10.151], [4.761, 6.574, 12.111], [6.75, 5.894, 5.124], [2.969, 5.58, 8.995], [5.689, 8.998, 11.783], [1.043, 8.726, 6.06], [3.266, 8.534, 11.037], [2.514, 9.02, 5.5], [9.442, 9.755, 8.186], [0.254, 1.743, 9.39], [4.476, 9.098, 7.404], [3.769, 8.577, 13.65], [7.927, 3.803, 6.438], [1.624, 10.187, 12.327], [8.487, 1.21, 6.635], [9.588, 4.2, 10.565], [3.034, 2.032, 12.242], [0.017, 8.71, 8.81], [10.472, 5.134, 11.607], [3.513, 2.834, 5.844], [1.677, 1.293, 11.864], [8.585, 0.275, 11.262], [0.571, 7.324, 5.399], [4.574, 1.642, 6.217], [4.758, 7.742, 8.238], [4.601, 2.242, 11.993], [1.576, 1.346, 10.248], [6.055, 0.033, 9.435], [5.76, 7.992, 9.478], [0.358, 5.767, 5.838], [10.588, 3.32, 9.614], [0.805, 9.194, 10.116], [5.62, 6.753, 7.3], [9.351, 6.058, 8.364], [1.634, 5.897, 9.857], [8.784, 5.067, 9.472], [4.083, 9.208, 5.823], [4.065, 5.052, 10.072], [1.326, 5.943, 11.445], [9.804, 0.37, 7.057], [9.697, 7.394, 9.186], [4.896, 7.964, 5.099], [0.142, 5.61, 7.459], [4.504, 1.344, 7.822], [8.694, 3.416, 11.548], [2.548, 5.203, 12.239], [0.369, 1.413, 7.762], [4.37, 0.25, 5.399], [4.108, 5.17, 11.697], [9.456, 5.36, 5.103], [1.163, 7.458, 12.064], [3.315, 7.041, 8.404], [1.72, 8.844, 11.385], [6.365, 9.239, 10.317], [8.207, 6.273, 7.25], [3.06, 4.377, 6.158], [7.349, 2.369, 6.846], [6.923, 7.899, 15.497], [10.411, 5.485, 21.552], [6.914, 8.292, 21.607], [10.217, 7.931, 16.241], [1.664, 9.443, 21.176], [10.413, 0.235, 21.553], [8.662, 4.192, 21.181], [6.942, 1.006, 17.845], [1.663, 7.973, 19.786], [1.661, 5.448, 19.594], [3.411, 5.485, 21.548], [4.705, 1.006, 15.671], [10.589, 9.441, 17.51], [3.413, 1.609, 20.078], [8.718, 6.58, 15.884], [8.665, 9.442, 21.181], [6.91, 3.042, 21.608], [6.912, 1.606, 20.083], [1.662, 4.193, 21.176], [8.66, 2.721, 19.794], [2.016, 3.97, 16.054], [3.413, 6.859, 20.078], [8.731, 5.365, 17.548], [5.171, 10.698, 19.595], [8.407, 9.008, 16.461], [3.414, 8.295, 21.603], [5.168, 5.449, 19.596], [5.163, 4.192, 21.178], [7.337, 4.424, 16.487], [3.455, 6.332, 17.864], [1.646, 10.638, 17.509], [8.663, 7.972, 19.792], [7.962, 9.322, 10.709], [9.156, 10.506, 12.777], [8.662, 5.446, 19.598], [5.344, 5.474, 17.369], [7.277, 0.987, 13.745], [10.627, 0.42, 14.296], [5.165, 7.973, 19.79], [10.41, 1.606, 20.081], [3.21, 9.498, 17.331], [9.001, 0.949, 15.332], [5.358, 6.581, 15.788], [9.735, 4.425, 14.459], [8.662, 10.696, 19.598], [7.886, 4.843, 14.569], [6.912, 5.483, 21.555], [10.372, 1.442, 17.926], [1.533, 1.141, 15.662], [10.381, 4.292, 17.536], [1.661, 10.698, 19.594], [8.764, 0.26, 17.388], [10.416, 8.294, 21.604], [5.054, 10.58, 17.413], [5.166, 9.443, 21.179], [1.66, 2.722, 19.787], [1.572, 5.462, 17.373], [0.473, 9.045, 14.705], [4.712, 3.712, 16.794], [6.777, 9.549, 14.238], [6.914, 6.856, 20.082], [5.163, 2.723, 19.788], [10.412, 6.858, 20.08], [6.913, 0.233, 21.557], [3.414, 0.235, 21.546], [7.308, 6.675, 13.806], [3.411, 3.045, 21.602], [3.271, 1.583, 17.908], [3.417, 2.502, 16.142], [1.299, 6.647, 15.745], [10.413, 3.044, 21.605], [10.417, 6.774, 17.963], [0.963, 4.969, 14.716], [4.048, 7.909, 16.703], [7.058, 3.126, 11.963], [5.716, 8.95, 16.748], [6.989, 6.549, 18.025], [10.748, 2.815, 16.536], [2.086, 7.95, 14.4], [7.325, 2.99, 13.89], [4.739, 10.165, 14.244], [7.355, 8.247, 12.759], [0.576, 1.901, 12.858], [9.838, 3.334, 13.014]]}, "run_times": ["melt and quench of 2 cells with the learned potential PET-MAD, 64 runs (156 atoms): 1,979 to 5,468 s each on 4 vCPUs (AMD EPYC, Intel Xeon).", "r²SCAN relaxation, 126 runs (156 atoms): 79 to 797 s each on 16 vCPUs (AMD EPYC, Intel Xeon).", "HSE06 single point, 4 runs (156 atoms): 360 to 636 s each on 16 vCPUs (AMD EPYC, Intel Xeon)."]}